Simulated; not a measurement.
{"material": "amorphous Y₂₈Zr₂₇Hf₂₄Al₂₁ oxide", "family": "amorphous high-κ oxides", "design": {"base": "Zr", "second": "Al", "second_percent": 21, "third": "Y", "third_percent": 28, "fourth": "Hf", "fourth_percent": 24, "nitrogen": 0}, "nominal_atomic_percent": {"Al": 7.62, "Hf": 8.71, "O": 63.7, "Y": 10.16, "Zr": 9.8}, "method": "One cell of this glass, which learned potentials quenched from the melt and DFT then relaxed. One cell's values scatter about the glass's. Springs kept the hot anions from pairing. So fast a quench leaves more disorder than a real glass has, and the composition may really crystallise or unmix. VASP then calculated the cells in r²SCAN+rVV10 at one k-point, without spin. A cell counts as relaxed if no force is over 0.15 eV/Å. A learned potential proposes how the ions follow a strain or a field, and directions in which it slides are pinned. That can leave one cell's modulus a fifth too high. The moduli are Voigt's averages, an upper bound. Neighbours are counted within 1.32 times the cation's usual distance to its three nearest anions, and their means are over the cations. The mean bond length averages each kind of bond's median. The formation energy is from the elements' crystals and molecules, whose runs had their own cutoff and k-meshes, with no correction. The electrons' responses are plain r²SCAN's. The spectrum is of independent electrons on a finer mesh, with the empty bands raised by HSE06's shift. Tauc's line is fitted where α is 30,000 to 200,000 per cm, and no gap is given where it ends well below the cells' lowest transitions. The index is at 633 nm, from ε∞ in a finite field, with that spectrum's dispersion.", "check_against_measurements": {"summary": "Against measurements on dense films and bulk glasses of oxides and oxynitrides, this method's mean error, and its root-mean-square error in a change, were: density 1% low and 5% (45 cases); Young's modulus 18% low and 21% (29 cases); index 1% high and 3% (34 cases); dielectric constant κ 3% low and 37% (76 cases); Tauc gap 13% low and 23% (31 cases, and 1 with no value). Over amorphous materials of all sorts, they were 1% high and 2% for 50 bond lengths, and 1% high and 13% for 53 coordination numbers. No formation energy or thermal conductivity was compared.", "properties": {"density": {"bar": "met", "least_change_taken_as_resolved": "12%"}, "Young's modulus": {"bar": "missed, with an error in a change of 21% (23% among films), against a bar of 11% and 64% for predicting no change", "least_change_taken_as_resolved": "26%"}, "refractive index": {"bar": "missed, with an error in a change of 4.1% among films, against a bar of 3.5% and 19% for predicting no change", "least_change_taken_as_resolved": "7%"}, "dielectric constant κ": {"bar": "missed, with an error in a change of 37% (45% among films), against a bar of 15% and 90% for predicting no change", "least_change_taken_as_resolved": "57%"}, "Tauc gap": {"bar": "missed, with an error in a change of 23%, against a bar of 9% and 39% for predicting no change", "least_change_taken_as_resolved": "26%"}, "mean bond length": {"bar": "missed, with an error in a change of 2.7% among films, against a bar of 2% and 22% for predicting no change", "least_change_taken_as_resolved": "4%"}, "mean coordination number": {"bar": "missed, with an error in a change of 13% (15% among films), against a bar of 10% and 69% for predicting no change", "least_change_taken_as_resolved": "17%"}}}, "atoms_in_the_cell": {"Al": 8, "Hf": 8, "O": 63, "Y": 10, "Zr": 10}, "density_g_per_cm3": 6.103, "youngs_modulus_gpa": 138.006, "mean_coordination": 6.25, "mean_bond_length_angstrom": 2.147, "formation_energy_ev_per_atom": -3.68, "static_dielectric_constant": 18.734, "refractive_index": 2.029, "tauc_gap_ev": 5.334, "bulk_modulus_gpa": 108.285, "shear_modulus_gpa": 53.591, "electronic_dielectric_constant": 4.0, "hse06_gap_between_levels_at_gamma_ev": 5.077, "failures": [], "structure_from_the_learned_potential": {"cubic_cell_side_angstrom": 10.673, "positions_angstrom": {"Al": [[8.064, 0.1, 4.073], [2.424, 5.061, 4.696], [5.355, 7.741, 8.66], [0.253, 7.033, 9.91], [2.288, 4.917, 8.019], [0.758, 1.201, 0.947], [3.238, 7.667, 3.439], [8.319, 0.347, 0.966]], "Hf": [[5.346, 5.391, 2.723], [2.188, 7.781, 7.068], [6.43, 3.021, 0.894], [5.041, 6.194, 6.078], [5.179, 0.201, 2.623], [3.091, 2.854, 2.611], [0.569, 4.144, 1.675], [8.287, 8.397, 9.289]], "O": [[0.817, 5.613, 5.134], [4.411, 2.006, 1.26], [5.579, 2.594, 9.641], [8.83, 6.356, 5.078], [9.622, 4.703, 2.657], [3.815, 9.354, 3.321], [9.493, 7.927, 0.189], [1.545, 7.488, 2.871], [8.105, 9.292, 5.124], [4.738, 3.633, 3.478], [5.284, 4.254, 6.719], [9.331, 7.533, 2.902], [4.255, 7.777, 10.046], [10.064, 0.192, 0.461], [4.252, 0.427, 6.21], [2.145, 4.74, 2.873], [8.844, 10.479, 2.569], [2.026, 1.137, 10.341], [3.586, 1.164, 3.659], [7.916, 1.584, 10.207], [6.85, 6.764, 2.141], [2.476, 3.734, 0.663], [2.961, 5.72, 6.554], [8.222, 3.916, 7.908], [2.423, 8.347, 5.114], [7.076, 3.056, 5.05], [9.503, 6.781, 8.751], [1.663, 10.425, 1.917], [1.441, 0.553, 5.92], [0.223, 9.498, 4.172], [3.601, 4.658, 9.173], [6.434, 9.165, 2.704], [4.782, 9.976, 0.821], [1.639, 6.512, 8.702], [6.293, 9.234, 8.409], [9.883, 1.8, 7.753], [10.546, 2.794, 0.272], [8.959, 9.711, 8.086], [7.377, 9.773, 0.003], [6.75, 1.109, 7.428], [0.155, 7.847, 6.454], [0.687, 4.23, 7.753], [6.78, 7.15, 10.13], [6.321, 0.544, 4.388], [7.128, 4.173, 2.412], [1.99, 9.452, 8.194], [6.833, 1.225, 1.741], [4.216, 7.057, 1.934], [5.791, 7.931, 5.166], [5.112, 4.696, 0.811], [9.098, 1.011, 5.216], [1.46, 8.018, 0.137], [6.245, 6.513, 7.713], [1.094, 2.235, 2.44], [3.855, 6.134, 4.243], [4.221, 7.925, 7.264], [2.672, 2.466, 7.899], [4.222, 0.445, 9.114], [9.554, 3.712, 5.567], [0.242, 5.6, 0.325], [2.619, 3.322, 5.027], [7.846, 4.189, 10.469], [6.485, 5.685, 4.48]], "Y": [[6.009, 9.783, 6.193], [10.555, 9.062, 1.78], [8.58, 5.969, 1.022], [4.89, 2.503, 5.377], [9.874, 5.657, 6.927], [6.211, 4.599, 8.739], [0.8, 2.723, 6.164], [2.989, 6.073, 0.23], [10.108, 10.03, 6.358], [2.807, 9.693, 10.524]], "Zr": [[5.803, 8.217, 0.967], [2.12, 10.277, 4.002], [9.286, 2.84, 9.417], [6.274, 0.487, 9.294], [2.854, 0.514, 7.53], [3.463, 2.589, 9.952], [8.2, 2.298, 6.504], [8.222, 4.497, 4.192], [7.434, 7.679, 3.986], [0.148, 7.376, 4.358]]}}, "structure_relaxed_by_dft": {"cubic_cell_side_angstrom": 10.661, "positions_angstrom": {"Al": [[8.061, 0.11, 4.058], [2.424, 5.054, 4.703], [5.347, 7.719, 8.657], [0.239, 7.021, 9.897], [2.288, 4.881, 8.012], [0.763, 1.203, 0.944], [3.235, 7.66, 3.45], [8.324, 0.342, 0.946]], "Hf": [[5.333, 5.39, 2.727], [2.174, 7.758, 7.066], [6.431, 3.028, 0.906], [5.038, 6.188, 6.074], [5.171, 0.207, 2.618], [3.086, 2.853, 2.62], [0.573, 4.139, 1.685], [8.254, 8.372, 9.267]], "O": [[0.808, 5.593, 5.123], [4.417, 2.004, 1.273], [5.591, 2.6, 9.639], [8.817, 6.353, 5.069], [9.616, 4.696, 2.667], [3.813, 9.347, 3.303], [9.474, 7.912, 0.182], [1.544, 7.478, 2.862], [8.09, 9.291, 5.109], [4.742, 3.628, 3.483], [5.284, 4.26, 6.725], [9.312, 7.523, 2.888], [4.243, 7.769, 10.04], [10.067, 0.186, 0.442], [4.235, 0.404, 6.203], [2.15, 4.736, 2.88], [8.839, 10.47, 2.556], [2.03, 1.152, 10.327], [3.59, 1.163, 3.669], [7.934, 1.568, 10.168], [6.838, 6.757, 2.131], [2.47, 3.728, 0.676], [2.946, 5.691, 6.542], [8.216, 3.904, 7.897], [2.429, 8.331, 5.108], [7.06, 3.058, 5.054], [9.485, 6.767, 8.743], [1.67, 10.42, 1.909], [1.439, 0.568, 5.903], [0.224, 9.482, 4.175], [3.6, 4.661, 9.177], [6.429, 9.163, 2.695], [4.792, 9.983, 0.799], [1.625, 6.492, 8.684], [6.259, 9.226, 8.412], [9.876, 1.781, 7.732], [10.542, 2.786, 0.289], [8.892, 9.681, 8.03], [7.38, 9.747, 0.003], [6.721, 1.112, 7.417], [0.155, 7.831, 6.447], [0.667, 4.21, 7.773], [6.749, 7.129, 10.1], [6.318, 0.56, 4.371], [7.125, 4.18, 2.414], [1.992, 9.441, 8.176], [6.839, 1.218, 1.712], [4.207, 7.053, 1.943], [5.765, 7.938, 5.149], [5.098, 4.685, 0.819], [9.09, 1.018, 5.201], [1.449, 8.014, 0.122], [6.275, 6.524, 7.691], [1.094, 2.227, 2.451], [3.848, 6.126, 4.247], [4.21, 7.872, 7.267], [2.676, 2.499, 7.888], [4.211, 0.469, 9.1], [9.541, 3.709, 5.564], [0.245, 5.594, 0.332], [2.622, 3.312, 5.012], [7.853, 4.178, 10.464], [6.471, 5.689, 4.483]], "Y": [[6.013, 9.778, 6.192], [10.552, 9.047, 1.772], [8.582, 5.961, 1.032], [4.884, 2.494, 5.387], [9.857, 5.648, 6.921], [6.227, 4.61, 8.742], [0.787, 2.727, 6.146], [2.972, 6.074, 0.242], [10.106, 10.023, 6.349], [2.803, 9.686, 10.508]], "Zr": [[5.794, 8.209, 0.965], [2.122, 10.271, 4.002], [9.303, 2.841, 9.398], [6.265, 0.487, 9.3], [2.841, 0.53, 7.526], [3.477, 2.599, 9.952], [8.181, 2.286, 6.504], [8.211, 4.494, 4.193], [7.42, 7.681, 3.976], [0.141, 7.357, 4.347]]}}, "run_times": ["melt and quench on the learned potential PET-MAD-S 1.6 (with VASP's single points, to correct its pressure), 6 runs (99 to 102 atoms): 3,304 to 4,461 s each on 4 vCPUs (Intel Xeon).", "r²SCAN+rVV10 relaxation in VASP, 6 runs (99 to 102 atoms): 214 to 658 s each on 16 vCPUs (AMD EPYC, Intel Xeon).", "r²SCAN response to a field in VASP, 4 runs (99 to 102 atoms): 805 to 1,023 s each on 16 vCPUs (AMD EPYC, Intel Xeon).", "r²SCAN+rVV10 force constants in VASP, 4 runs (99 to 102 atoms): 371 to 603 s each on 16 vCPUs (AMD EPYC).", "r²SCAN+rVV10 elastic constants in VASP, 6 runs (99 to 102 atoms): 714 to 2,378 s each on 16 vCPUs (AMD EPYC, Intel Xeon).", "HSE06 levels in VASP, 4 runs (99 to 102 atoms): 168 to 339 s each on 16 vCPUs (AMD EPYC, Intel Xeon).", "r²SCAN optical spectrum in VASP, 4 runs (99 to 102 atoms): 502 to 825 s each on 16 vCPUs (AMD EPYC)."]}